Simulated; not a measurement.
{"formula": "Pt2In2O7", "space_group": "Fd-3m", "property": "relaxed structure and formation energy", "method": {"name": "r²SCAN", "program": "our DFT code", "known_error": "On oxides and halides in our tests, it missed measured formation enthalpies by 0.07 eV per atom and volumes by 1% on average. Its competing phases and elements may have used one too. Put on one zero, their energies agreed within 0.13 meV per atom in nine of ten, but about one magnetic run in fifty ended in another state."}, "notes": ["A learned potential took the relaxation's first steps, and DFT finished it. No distortion of lower symmetry was looked for, except any that an order of spins or orbitals brings, so the crystal may be unstable against one.", "The values with spin–orbit coupling rest on a further run, with no atom moved. All the others leave it out. In our tests on six compounds, our DFT code and VASP differed by 0.01 eV per atom on average in the coupling's effect on the formation energy.", "The hull is built from a list of measured and predicted phases of these elements, in the same method. Most of those were relaxed by a learned potential and then loosely by DFT, which in a few left the potential's cell as it was.", "In our tests the cohesive energies of 22 transition metals missed by 0.4 eV per atom on average, and a compound carries its elements' errors in proportion.", "A label such as O1 counts that element's sites, in the structure's order.", "The formation energy is relative to fcc Pt, tetragonal In and O₂ molecules.", "Our list of phases has no other structure of this formula, so none was compared.", "The relaxed crystal is itself among the listed phases, one from the Materials Project.", "In our tests on compounds of Rh, Ir, Pd, Pt or Au with oxygen or a halogen, the gap in r²SCAN was typically 30 to 50% narrower than HSE06's, which may itself be too wide.", "With spin–orbit coupling a gap in r²SCAN is usually too narrow, so it needn't be nearer the real one than the gap without."], "structure": {"origin_choice": 2, "cell": {"a": 9.993}, "sites": [["Pt", "16c", 0, 0, 0], ["In", "16d", 0.5, 0.5, 0.5], ["O", "8b", 0.375, 0.375, 0.375], ["O", "48f", 0.3426, 0.125, 0.125]], "relaxed_in": "r²SCAN", "before_relaxation": {"source": "a calculated one from the Materials Project", "space_group": "Fd-3m", "origin_choice": 2, "cell": {"a": 10.011}, "sites": [["Pt", "16c", 0, 0, 0], ["In", "16d", 0.5, 0.5, 0.5], ["O", "8b", 0.375, 0.375, 0.375], ["O", "48f", 0.3429, 0.125, 0.125]]}}, "values": {"formation_energy_eV_per_atom": -1.295, "energy_above_hull_meV_per_atom": 0, "cohesive_energy_eV_per_atom": 4.57, "band_gap_eV": 2.74, "gap_is_direct": true, "least_direct_gap_eV": 2.74, "density_g_per_cm3": 9.74, "volume_Å3_per_atom": 11.34, "magnetic_order": "none", "formation_energy_with_spin_orbit_eV_per_atom": -1.306, "band_gap_with_spin_orbit_eV": 2.53, "least_direct_gap_with_spin_orbit_eV": 2.53, "dimensions_of_bonding": 3, "is_polar": false, "nearest_neighbours_Å": {"Pt–O": 1.99, "In–O": 2.16}, "neighbours": {"Pt": "6 O at 1.99 Å [PtO₆ octahedron, angles 79 to 101°]", "In": "8 O (2 at 2.16 and 6 at 2.37 Å) [distorted InO₈ cube]", "O1": "4 In at 2.16 Å", "O2": "2 Pt at 1.99 Å (125° apart) and 2 In at 2.37 Å"}, "shortest_distances_of_other_pairs_Å": {"Pt–Pt": 3.53, "Pt–In": 3.53, "In–In": 3.53}, "lowest_mixture_of_other_formulas": [{"formula": "PtO2", "space_group": "Pnnm", "share_of_atoms": 0.545, "formation_energy_eV_per_atom": -0.625, "structure_is_from": "the Materials Project"}, {"formula": "In2O3", "space_group": "Ia-3", "share_of_atoms": 0.455, "formation_energy_eV_per_atom": -1.851, "structure_is_from": "the Materials Project"}], "energy_above_that_mixture_meV_per_atom": -113}, "notes_on_the_results": {"notes": ["Through its 6 O, Pt shares edges with 6 In, and corners with 6 Pt (Pt–O–Pt 125°). Through its 8 O, In shares edges with 6 Pt and 6 In.", "No moments survive from a start with parallel spins.", "The band gap is direct, at Γ."]}, "run_times": {"relaxation_and_ground_state": ["The learned potential PET-MAD, first guess at the structure, which DFT may not use (22 atoms): 12 s on 4 vCPUs (AMD EPYC).", "Our DFT code, r²SCAN single point, 3 runs (22 atoms): from 7 s (3×3×3 k-mesh) to 16 s (6×6×6 k-mesh) on 4 vCPUs (AMD EPYC), summing to 39 s.", "Our DFT code, r²SCAN relaxation (22 atoms, 4×4×4 k-mesh, 5 steps): 14 s on 4 vCPUs (AMD EPYC).", "Our DFT code, r²SCAN single point with band energies, 2 runs (22 atoms, 4×4×4 k-mesh): 10 s (bands at 2 k-points) and 15 s (bands at 20 k-points) on 4 vCPUs (AMD EPYC).", "Our DFT code, r²SCAN+SOC single point with band energies, 2 runs (22 atoms, 3×3×3 k-mesh): 7 s (bands at 6 k-points) and 10 s (with a search for the band edges over many further k-points) on 16 vCPUs (AMD EPYC).", "Together these used 11 vCPU-minutes."]}}